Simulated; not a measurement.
{"formula": "Pd8In2Sn", "space_group": "C2/m", "property": "plasma frequency and Fermi velocity", "method": {"name": "r²SCAN", "program": "The DFT code and BoltzTraP2 26.3.1", "known_error": "In our tests on 28 metals, its plasma frequencies missed the measured ones by 13% in the median and were mostly too high, most of all in the magnets Fe and FeSn, at 1.7 and 2.6 times the measured."}, "notes": ["BoltzTraP2 interpolated the bands from 7454 irreducible k-points. The sums over the Fermi surface are at 300 K, without spin–orbit coupling. The plasma frequency is Drude's, unscreened. All electrons are taken to have one mean free path λ, which isn't calculated. Correlations that make electrons heavier are left out."], "structure": {"cell": {"a": 14.284, "b": 4.157, "c": 6.254, "beta": 106}, "sites": [["Pd", "4i", 0.0928, 0, 0.4543], ["Pd", "4i", 0.1747, 0, 0.9155], ["Pd", "4i", 0.3519, 0, 0.8], ["Pd", "4i", 0.4628, 0, 0.2666], ["In", "4i", 0.2838, 0, 0.3429], ["Sn", "2a", 0, 0, 0]], "relaxed_in": "r²SCAN", "starting_structure": "a calculated one from the Alexandria database"}, "values": {"plasma_frequency_eV": 5.71, "rms_fermi_velocity_1e5_m_per_s": 6.8, "resistivity_times_mean_free_path_1e-16_ohm_m2": 11.0, "lowest_plasma_frequency_eV": 5.36, "highest_plasma_frequency_eV": 6.19, "resistivity_times_mean_free_path_along_best_axis_1e-16_ohm_m2": 10.0, "resistivity_times_mean_free_path_along_worst_axis_1e-16_ohm_m2": 12.2}, "ground_state": {"method": "r²SCAN", "program": "dft", "energy_above_hull_meV_per_atom": 44, "magnetic_order": "none"}, "notes_on_the_results": {"notes": ["The plasma frequency is 6.19 eV at 2° from c, 5.53 at 2° from the normal to the bc plane and 5.36 along b, with a root mean square of 5.71. On their own k-mesh, these sums have 0.44 states per eV and atom at the Fermi level.", "The resistivity times λ is 10.0 × 10⁻¹⁶ Ω m² at 4° from c, 11.1 along b and 12.2 at 4° from the normal to the bc plane, with a harmonic mean of 11.0."]}, "run_times": {"this_property": ["r²SCAN single point with band energies, 18 runs (11 atoms, 240 k-points): from 18 s (bands at 121 k-points) to 37 s (bands at 932 k-points) on 16 vCPUs (AMD EPYC), summing to 8.5 min.", "BoltzTraP2, band interpolation and Boltzmann transport, 4 runs (11 atoms, 5 bands): from 8 s (121 irreducible k-points) to 37 s (2,573 irreducible k-points) on 4 vCPUs (AMD EPYC), summing to 63 s.", "BoltzTraP2, band interpolation and Boltzmann transport (11 atoms, 5 bands, 7,454 irreducible k-points): 2.3 min on 32 vCPUs (Intel Xeon).", "Together these used 3.5 vCPU-hours."]}}